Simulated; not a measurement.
{"formula": "FeRh3Ir", "space_group": "P2_1/m", "property": "Mössbauer parameters", "of": {"nucleus": "193Ir"}, "method": {"name": "r²SCAN", "program": "dft", "known_error": "These runs use the DFT code's usual PAW data, as the ground state did."}, "notes": ["The hyperfine field rests on the calculated magnetic order, leaves out its orbital and dipolar parts, which can be as large, and isn't given as a value. It has hardly been tested at this nucleus, and may be several times off.", "Spin–orbit coupling is left out, which can move the gradients at and beside Ir. In our tests it moved some heavy elements' by next to nothing, and Bi's in Bi₂Se₃ by over half.", "The gradients are those of the magnetic state, whose order, uneven filling of the orbitals or slight distortion can give a site a gradient or an asymmetry that the structure's symmetry forbids.", "The remaining notes are on the crystal's structure and ground state.", "r²SCAN puts the magnetic metals Cr, Fe and Co too low in energy beside many of their compounds, so one that has been made can seem unstable, most of all where that element is among its competing phases.", "r²SCAN can give a metal moments that are too large, or that the real one lacks, and can choose the wrong order."], "structure": {"cell": {"a": 5.967, "b": 3.809, "c": 5.983, "beta": 89.95}, "sites": [["Fe", "2e", 0.2485, 0.25, 0.2505], ["Rh", "2e", 0.0482, 0.25, 0.6483], ["Rh", "2e", 0.4533, 0.25, 0.8533], ["Rh", "2e", 0.6458, 0.25, 0.4466], ["Ir", "2e", 0.8535, 0.25, 0.0512]], "relaxed_in": "r²SCAN", "starting_structure": "a calculated one from the Alexandria database"}, "values": {"sites": {"Ir": {"isomer_shift_mm_per_s": 0.69, "quadrupole_splitting_mm_per_s": 0.6, "Vzz_1e21_V_per_m2": 3.74, "asymmetry": 0.52, "Vzz_axis": "at 48° to its shortest bond (to Fe)", "contact_hyperfine_field_T": null}}}, "ground_state": {"method": "r²SCAN", "program": "dft", "energy_above_hull_meV_per_atom": 32, "magnetic_order": "antiferromagnetic"}, "notes_on_the_results": {"notes": ["The parameters are for atoms at rest. Velocities are for the γ ray of 73 keV. The splitting has the sign of eQVzz, for the ground level's tabulated quadrupole moment Q of +751 mb (Stone, IAEA, INDC(NDS)-0833, 2021).", "At Ir the calculation gives a contact hyperfine field of size 13.9 T.", "By Löwdin's projections in the DFT code, Ir's d orbitals hold 7.90 electrons, and dxy + dx²−y² − (dxz + dyz)/2 − dz² is −0.03, with z along the axis of Vzz. These counts move charge from anions to cations, so they compare only between sites with like neighbours, and to about 0.03 electron. A positive imbalance makes Vzz more positive, but uneven p orbitals, which aren't counted, often outweigh it.", "The isomer shift is against Ir metal, from the density at the nucleus by a straight line that is fitted to the measured shifts of 7 sites. So few sites make the known error itself unsure, and five of them are complex ions, which we calculated in salts of our own choice."]}, "run_times": {"this_property": ["r²SCAN single point with electric field gradients (20 atoms, 720 k-points, spin-polarised): 2.0 min on 16 vCPUs (Intel Xeon).", "r²SCAN single point with electric field gradients on a coarser k-mesh as a check (20 atoms, 330 k-points, spin-polarised): 2.2 min on 16 vCPUs (Intel Xeon).", "r²SCAN single point (20 atoms, 330 k-points, spin-polarised): 87 s on 16 vCPUs (AMD EPYC).", "Together these used 91 vCPU-minutes."]}}